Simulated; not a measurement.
{"formula": "BaZrF6", "space_group": "P2_1/c", "property": "elastic stiffness", "method": {"name": "r²SCAN, from the stresses under strains of about 1% with the atoms relaxed, at 0 K", "program": "dft", "known_error": "In our tests of r²SCAN on semiconductors and insulators without moments, the bulk modulus was typically 6% from the measured one (167 crystals), and the shear modulus 4%, mostly too high (57)."}, "notes": ["The constants are the independent ones, in Voigt's notation, with x along a and y in the plane of a and b.", "The first three moduli are a polycrystal's, as Hill's means of Reuss's and Voigt's bounds, and they give the sound speeds and the Debye temperature. The hydrostatic bulk modulus is a single crystal's, in the limit of zero pressure. The minimum conductivity is Cahill's estimate of what vibrations alone would carry in the same solid fully disordered, at high temperature, and isn't the crystal's.", "An elastically stable crystal can still have unstable vibrations.", "The remaining notes are on the crystal's structure and ground state.", "The gap of a halide in r²SCAN is typically 25 to 35% too narrow, by our tests."], "structure": {"cell": {"a": 6.527, "b": 9.502, "c": 9.199, "beta": 127.25}, "sites": [["Ba", "4e", 0.0892, 0.181, 0.3618], ["Zr", "4e", 0.3802, 0.5362, 0.6355], ["F", "4e", 0.0485, 0.0316, 0.8855], ["F", "4e", 0.1803, 0.719, 0.5302], ["F", "4e", 0.228, 0.04, 0.6777], ["F", "4e", 0.3371, 0.1551, 0.2106], ["F", "4e", 0.426, 0.6041, 0.8595], ["F", "4e", 0.483, 0.6234, 0.4707]], "relaxed_in": "r²SCAN", "starting_structure": "a measured one from the Crystallography Open Database"}, "values": {"bulk_modulus_GPa": 52.9, "shear_modulus_GPa": 18.1, "young_modulus_GPa": 48.6, "poisson_ratio": 0.35, "elastically_stable": true, "elastic_constants_GPa": {"C11": 71.3, "C12": 41.1, "C13": 41.5, "C22": 61.0, "C23": 51.2, "C33": 86.5, "C44": 17.5, "C55": 27.2, "C66": 28.9, "C15": -13.1, "C25": 2.9, "C35": -1.0, "C46": -2.2}, "density_g_per_cm3": 5.01, "hydrostatic_bulk_modulus_GPa": 51.8, "bulk_modulus_bounds_GPa": [51.8, 54.0], "shear_modulus_bounds_GPa": [15.7, 20.4], "universal_anisotropy_index": 1.5, "bulk_over_shear_modulus": 2.93, "young_moduli_along_x_y_z_GPa": [34.6, 23.0, 42.4], "linear_compressibilities_along_x_y_z_per_TPa": [8.13, 8.56, 2.63], "longitudinal_sound_speed_km_per_s": 3.92, "transverse_sound_speed_km_per_s": 1.9, "mean_sound_speed_km_per_s": 2.13, "debye_temperature_K": 262, "minimum_lattice_thermal_conductivity_W_per_m_K": 0.73}, "ground_state": {"method": "r²SCAN", "program": "dft", "energy_above_hull_meV_per_atom": 0, "magnetic_order": "none"}, "run_times": {"this_property": ["r²SCAN relaxation in a fixed cell for the elastic constants, 9 runs (32 atoms, 40 k-points): from 17 s (3 steps) to 43 s (5 steps) on 16 vCPUs (AMD EPYC), summing to 4.5 min."]}}